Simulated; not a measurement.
{"material": "amorphous Nd₂Zn₂O₅ on Si", "family": "amorphous insulators on silicon, germanium and other cubic channels", "design": {"channel": "Si", "host": "Nd", "guest": "Zn", "share": 0.5, "nitrogen": 0}, "what": "one cell of amorphous Nd₂Zn₂O₅", "formula": "Nd24Zn24O60", "method": "Quenched from the melt with the learned potential PET-MAD, which also gave the vibrations, and relaxed with its cell in r²SCAN (our DFT code). The gap with vibrations is from one snapshot, so its difference from the gap at rest is noisy. A gap is at Γ. It passes over one filled level for every 20 anions, and up to as many empty ones that are spread over fewer than ten atoms. The optical permittivity is from r²SCAN in VASP.", "check_against_measurements": {"summary": "This method failed its check, against internal photoemission from one group on 12 channels and photoemission from seven groups on silicon. Between channels, a change in the insulator's conduction edge over the channel's valence edge was 0.68 eV off (root mean square), where 0.5 was allowed and predicting no change gives 0.70. A change of insulator was 0.69 eV off for electrons, against 0.64, and 0.87 for holes, against 0.92. Without silica, both were about twice as far off as predicting no change. Against internal photoemission, the conduction edges of insulators other than silica lay 0.5 eV too low on silicon, on average, and 0.5 eV too high on germanium. Barriers for holes were 0.7 eV too high on average, and Al₂O₃'s and HfO₂'s on silicon 0.9 to 2.3 eV too high. Nine of the alloy channels weren't compared, SiGe among them. The channel's gap, which the barrier for electrons subtracts, is unchecked, as are the density, the permittivity and the bonds.", "properties": {}}, "known_limit": "Where our DFT code holds a lanthanide's 4f shell in the core, it uses pslibrary's PAW files with an added f projector. That projector was set by agreement with VASP, so a repeat in VASP isn't wholly independent.", "caveats": ["The learned potential treated Nd as La. DFT has Nd with its 4f shell in the core, so the edges leave out any 4f levels.", "By our own rule, a cell is partly crystallised if its cations' strongest Bragg peak is over half a perfect crystal's. Glassy ones have 0.15 to 0.4 of it, and some lie between.", "The hybrid's gaps of these glasses can miss those of real films by about 2 eV either way. Silica's is 9.9 eV against a measured 8.9 (Afanas'ev and Stesmans, 2000)."], "quench_ps": 13.8, "partly_crystallised": false, "density_g_cm3": 6.361, "optical_permittivity_zz": 4.15, "gap_ev": {"r2scan": 2.832, "hse06": 3.922, "dielectric_dependent_pbe0": 4.567, "dielectric_dependent_pbe0_with_vibrations": 4.406}, "cations": {"Nd": {"anions_around": 6.458, "median_bond_angstrom": 2.42}, "Zn": {"anions_around": 3.833, "median_bond_angstrom": 1.968}}, "largest_force_left_ev_angstrom": 0.037, "structure_from_learned_potential": {"lattice_angstrom": [[11.817, 0.0, 0.0], [0.0, 11.817, 0.0], [0.0, 0.0, 11.817]], "sites_fractional": [["Nd", 0.463, 0.7629, 0.9975], ["O", 0.8354, 0.2752, 0.8409], ["O", 0.8898, 0.8902, 0.4723], ["Nd", 0.7517, 0.0907, 0.7934], ["Zn", 0.0407, 0.9181, 0.3995], ["O", 0.7106, 0.8973, 0.8314], ["O", 0.5397, 0.1068, 0.3817], ["Zn", 0.588, 0.443, 0.8463], ["O", 0.5079, 0.5504, 0.9628], ["O", 0.9279, 0.0655, 0.9503], ["O", 0.8225, 0.647, 0.3536], ["O", 0.7346, 0.0242, 0.2602], ["O", 0.088, 0.283, 0.6652], ["O", 0.4456, 0.3977, 0.3411], ["Zn", 0.1669, 0.1524, 0.3001], ["Nd", 0.0021, 0.1618, 0.5246], ["Zn", 0.9993, 0.3101, 0.2538], ["O", 0.2225, 0.158, 0.893], ["Nd", 0.7541, 0.4587, 0.3318], ["Nd", 0.7872, 0.7064, 0.8342], ["O", 0.3987, 0.9162, 0.3196], ["Nd", 0.0039, 0.6475, 0.2709], ["Nd", 0.923, 0.0048, 0.1474], ["Zn", 0.2498, 0.6117, 0.0775], ["Zn", 0.7604, 0.3082, 0.5479], ["Zn", 0.2323, 0.0379, 0.7744], ["O", 0.2999, 0.1819, 0.3793], ["Zn", 0.4653, 0.2482, 0.3963], ["O", 0.6141, 0.3479, 0.9794], ["O", 0.4752, 0.3842, 0.7453], ["O", 0.675, 0.3071, 0.217], ["O", 0.0775, 0.6148, 0.0759], ["Nd", 0.2941, 0.2963, 0.6887], ["Nd", 0.4667, 0.4802, 0.5477], ["O", 0.2925, 0.6632, 0.9239], ["Zn", 0.8472, 0.4376, 0.8192], ["O", 0.7107, 0.5172, 0.766], ["O", 0.3797, 0.9633, 0.0603], ["O", 0.8224, 0.4967, 0.9809], ["Zn", 0.0993, 0.4794, 0.8497], ["Nd", 0.7134, 0.7561, 0.2059], ["O", 0.9307, 0.0672, 0.6947], ["Nd", 0.2596, 0.7569, 0.7572], ["Nd", 0.6973, 0.0228, 0.467], ["Zn", 0.6691, 0.9374, 0.979], ["Zn", 0.7664, 0.1851, 0.2802], ["O", 0.6813, 0.7177, 0.996], ["Nd", 0.369, 0.0264, 0.4942], ["O", 0.8199, 0.1961, 0.4342], ["O", 0.6442, 0.8261, 0.3974], ["Zn", 0.5458, 0.2002, 0.9572], ["Nd", 0.7916, 0.29, 0.0415], ["Nd", 0.5286, 0.7738, 0.6289], ["O", 0.902, 0.2002, 0.1811], ["Nd", 0.5337, 0.0489, 0.1911], ["O", 0.2646, 0.442, 0.5485], ["O", 0.1278, 0.7944, 0.3348], ["O", 0.107, 0.9895, 0.5334], ["O", 0.0694, 0.3003, 0.4048], ["O", 0.4427, 0.2657, 0.5576], ["O", 0.9261, 0.4539, 0.2148], ["O", 0.6775, 0.1023, 0.0107], ["O", 0.0877, 0.8994, 0.0583], ["O", 0.5932, 0.884, 0.1101], ["O", 0.4128, 0.6245, 0.7002], ["O", 0.6937, 0.1875, 0.6287], ["O", 0.6545, 0.4412, 0.5056], ["O", 0.9585, 0.7899, 0.8684], ["O", 0.3397, 0.0933, 0.6816], ["Zn", 0.0055, 0.7543, 0.0247], ["Zn", 0.9699, 0.4884, 0.0561], ["O", 0.1247, 0.5551, 0.3933], ["Zn", 0.7528, 0.5384, 0.6055], ["Zn", 0.6755, 0.5586, 0.0251], ["Zn", 0.4729, 0.0, 0.7486], ["O", 0.3373, 0.7294, 0.1515], ["O", 0.5418, 0.1337, 0.8102], ["Zn", 0.3343, 0.089, 0.9851], ["Zn", 0.3828, 0.5385, 0.8424], ["O", 0.8712, 0.433, 0.5437], ["O", 0.9768, 0.5237, 0.7644], ["O", 0.1534, 0.273, 0.1901], ["O", 0.1195, 0.7056, 0.6139], ["O", 0.3021, 0.467, 0.1426], ["O", 0.7484, 0.7058, 0.6204], ["O", 0.1352, 0.9217, 0.7908], ["Nd", 0.9944, 0.8735, 0.6495], ["Nd", 0.2346, 0.3263, 0.0259], ["O", 0.0417, 0.3658, 0.9662], ["O", 0.895, 0.7907, 0.1519], ["Zn", 0.0249, 0.9409, 0.9107], ["O", 0.4374, 0.8533, 0.8109], ["Nd", 0.0569, 0.4806, 0.5756], ["O", 0.0711, 0.0281, 0.28], ["Nd", 0.2392, 0.8909, 0.1874], ["Nd", 0.2482, 0.706, 0.4648], ["Zn", 0.7854, 0.7585, 0.4687], ["Nd", 0.2415, 0.3953, 0.3413], ["O", 0.4184, 0.2154, 0.0648], ["O", 0.6455, 0.5578, 0.1905], ["O", 0.3403, 0.8387, 0.5804], ["O", 0.5473, 0.9678, 0.5981], ["Nd", 0.0176, 0.2031, 0.8358], ["Zn", 0.4866, 0.7941, 0.3674], ["O", 0.2504, 0.4323, 0.8445], ["Zn", 0.5483, 0.2406, 0.6795], ["Nd", 0.5031, 0.4167, 0.1473], ["O", 0.4532, 0.6658, 0.4561]]}, "structure_after_r2scan": {"lattice_angstrom": [[11.765, 0.179, -0.023], [0.179, 11.456, -0.202], [-0.023, -0.202, 11.611]], "sites_fractional": [["Nd", 0.4702, 0.7598, 0.999], ["O", 0.8437, 0.2741, 0.8459], ["O", 0.8812, 0.8853, 0.4851], ["Nd", 0.7568, 0.0945, 0.8004], ["Zn", 0.0205, 0.908, 0.3949], ["O", 0.6888, 0.9037, 0.8367], ["O", 0.5675, 0.1189, 0.372], ["Zn", 0.5974, 0.4503, 0.8512], ["O", 0.5088, 0.5598, 0.9678], ["O", 0.9317, 0.0616, 0.9486], ["O", 0.8244, 0.6605, 0.3473], ["O", 0.7658, 0.9901, 0.262], ["O", 0.0941, 0.272, 0.6625], ["O", 0.448, 0.4128, 0.3498], ["Zn", 0.1713, 0.1455, 0.2944], ["Nd", 0.0009, 0.1502, 0.5261], ["Zn", 0.9958, 0.303, 0.2683], ["O", 0.226, 0.1673, 0.8731], ["Nd", 0.752, 0.4726, 0.3335], ["Nd", 0.769, 0.7174, 0.8382], ["O", 0.383, 0.9277, 0.3213], ["Nd", 0.0, 0.6391, 0.2669], ["Nd", 0.9294, 0.9995, 0.1411], ["Zn", 0.2588, 0.6026, 0.0805], ["Zn", 0.7663, 0.3026, 0.5412], ["Zn", 0.2216, 0.9801, 0.6454], ["O", 0.3229, 0.1752, 0.3354], ["Zn", 0.5391, 0.2837, 0.3977], ["O", 0.6299, 0.3677, 0.9915], ["O", 0.4804, 0.3946, 0.745], ["O", 0.6685, 0.3117, 0.2397], ["O", 0.0848, 0.6089, 0.0794], ["Nd", 0.2973, 0.2856, 0.7042], ["Nd", 0.4537, 0.4828, 0.5564], ["O", 0.2934, 0.6705, 0.9352], ["Zn", 0.8621, 0.4391, 0.8244], ["O", 0.721, 0.5202, 0.7725], ["O", 0.3011, 0.0362, 0.0875], ["O", 0.8389, 0.5051, 0.9876], ["Zn", 0.1123, 0.4665, 0.8578], ["Nd", 0.713, 0.791, 0.2117], ["O", 0.9273, 0.0582, 0.6944], ["Nd", 0.2635, 0.7566, 0.7655], ["Nd", 0.7084, 0.0165, 0.4702], ["Zn", 0.6486, 0.9603, 0.9875], ["Zn", 0.7553, 0.1671, 0.2752], ["O", 0.6754, 0.7277, 0.0088], ["Nd", 0.4048, 0.0621, 0.4814], ["O", 0.8276, 0.1781, 0.4331], ["O", 0.6227, 0.8184, 0.4029], ["Zn", 0.5545, 0.2157, 0.9653], ["Nd", 0.8046, 0.2935, 0.0439], ["Nd", 0.5234, 0.7777, 0.5865], ["O", 0.8965, 0.1952, 0.1884], ["Nd", 0.465, 0.0783, 0.1947], ["O", 0.2657, 0.4347, 0.5603], ["O", 0.1198, 0.7873, 0.3276], ["O", 0.1012, 0.9709, 0.533], ["O", 0.0799, 0.2898, 0.4156], ["O", 0.4501, 0.2603, 0.5505], ["O", 0.9199, 0.4482, 0.2179], ["O", 0.6957, 0.1201, 0.0074], ["O", 0.0918, 0.8819, 0.0491], ["O", 0.5585, 0.9118, 0.1105], ["O", 0.4267, 0.6408, 0.7085], ["O", 0.7023, 0.1829, 0.6283], ["O", 0.6443, 0.4268, 0.5043], ["O", 0.9485, 0.7874, 0.8564], ["O", 0.3335, 0.0907, 0.6661], ["Zn", 0.9993, 0.7413, 0.016], ["Zn", 0.9867, 0.4741, 0.0619], ["O", 0.1265, 0.5498, 0.3948], ["Zn", 0.7464, 0.5316, 0.6091], ["Zn", 0.6914, 0.5619, 0.0422], ["Zn", 0.4701, 0.0094, 0.7483], ["O", 0.3661, 0.7281, 0.1684], ["O", 0.5437, 0.1464, 0.8133], ["Zn", 0.2929, 0.0228, 0.9203], ["Zn", 0.3876, 0.5342, 0.8472], ["O", 0.8671, 0.4383, 0.528], ["O", 0.9946, 0.5096, 0.7615], ["O", 0.1464, 0.2768, 0.1953], ["O", 0.1211, 0.7024, 0.6263], ["O", 0.3025, 0.4601, 0.1496], ["O", 0.7276, 0.7062, 0.6245], ["O", 0.1413, 0.928, 0.7811], ["Nd", 0.9856, 0.8585, 0.66], ["Nd", 0.2502, 0.2896, 0.0354], ["O", 0.0536, 0.3493, 0.9675], ["O", 0.8968, 0.7876, 0.1471], ["Zn", 0.0334, 0.9339, 0.9052], ["O", 0.3962, 0.9018, 0.855], ["Nd", 0.0627, 0.4629, 0.5721], ["O", 0.0716, 0.0203, 0.2828], ["Nd", 0.2281, 0.8861, 0.189], ["Nd", 0.232, 0.7118, 0.4679], ["Zn", 0.7731, 0.7536, 0.4741], ["Nd", 0.2519, 0.3872, 0.3397], ["O", 0.4429, 0.2453, 0.0838], ["O", 0.6415, 0.5772, 0.2019], ["O", 0.3299, 0.8503, 0.5936], ["O", 0.555, 0.9737, 0.6005], ["Nd", 0.0303, 0.189, 0.8326], ["Zn", 0.4524, 0.7704, 0.3184], ["O", 0.2662, 0.4215, 0.8663], ["Zn", 0.5571, 0.2457, 0.6779], ["Nd", 0.5023, 0.4349, 0.1532], ["O", 0.4274, 0.6653, 0.4456]]}, "run_times": ["r²SCAN and HSE06 on the channel's crystal in our DFT code (8 atoms): 26 s on 16 vCPUs (Intel Xeon).", "melt, quench and vibrations of the glass with PET-MAD, 6 runs (108 atoms): 2,023 to 2,777 s each on 4 vCPUs (AMD EPYC).", "r²SCAN relaxation of the glass in our DFT code, 6 runs (108 atoms): 214 to 611 s each on 16 vCPUs (AMD EPYC, Intel Xeon).", "levels of the glass in our DFT code, once with HSE06 and twice with dielectric-dependent PBE0, 6 runs (108 atoms): 543 to 643 s each on 16 vCPUs (Intel Xeon).", "melt and quench of the insulator on the channel with PET-MAD, 10 runs (221 atoms): 904 to 1,437 s each on 16 vCPUs (AMD EPYC).", "r²SCAN relaxation of the stack in our DFT code, 10 runs (221 atoms): 202 to 456 s each on 16 vCPUs (AMD EPYC, Intel Xeon)."]}